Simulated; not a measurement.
{"formula": "InAl3P4", "space_group": "P-43m", "property": "a dopant's or impurity's charge states, levels and formation energy", "of": {"defect": "Sb on Al's site"}, "series": ["Guests on Al's site in InAl3P4 (P-43m)", "Sb on Al's site in different crystals"], "results": {"r²SCAN": {"method": {"name": "r²SCAN supercell at one k-point, searched from several starting structures in PBEsol, corrected for its size, and set against HSE06's band edges, with the energies of the states that are stable or nearly so from a larger supercell of 96 atoms", "program": "VASP 6.6.1 for the supercells and the alignment of the band edges, and our DFT code for the host's permittivities, gap in HSE06 and competing phases, with our own scripts for the search, the relaxations and the size correction", "known_error": "As it's run here, against 16 measured levels of s and p elements on a site (12 in Si or Ge), this method was 0.09 eV off on average, or 7% of the gap (34% at worst), where guessing mid-gap is 31% off. That passed our mark. It gave no value for 2 more. The tests of the method as it's run here weren't blind: the calculation, and our rules for which values count, were refined after results on those cases had been seen, though nothing was fitted to them. Formation energies were checked only for 8 interstitial 3d metals in Si, and were 0.43 eV (16%) from measured ones on average, and mostly too low.", "formation_energies": "They are VASP's, all raised by 0.01 eV, which is our DFT code's difference from it on single points at a charge of +1, each with its own elements. That is because VASP's PAW files here are lighter."}, "values": {"host_band_gap_in_HSE06_eV": 2.4, "stable_charges": [2, 1, 0, -1], "transition_levels": [{"charges": "+2/+1", "above_valence_band_eV": 1.07, "below_conduction_band_eV": 1.33}, {"charges": "+1/0", "above_valence_band_eV": 1.55, "below_conduction_band_eV": 0.85}, {"charges": "0/-1", "above_valence_band_eV": 2.37, "below_conduction_band_eV": 0.04}], "formation_energy_with_fermi_level_at_valence_band_top_eV": {"+2": -0.69, "+1": 0.39, "0": 1.94, "-1": 4.3, "-2": 7.08}, "formation_energy_with_fermi_level_in_mid_gap_eV": 1.59, "growth_for_these_energies": {"favours_the_defect": "most", "chemical_potentials_from_elements_at_0_K_eV": {"Sb": 0.0, "Al": -1.49}, "in_equilibrium_with": ["the phases into which the crystal would decompose, in its place", "elemental P", "elemental Sb", "solid AlP from the Materials Project"]}, "unpaired_electrons": {"+2": 0, "+1": 1, "0": 0, "-1": 1}, "capture_of_a_carrier": {"charge_before": 2, "captures": "electron", "zero_phonon_line_eV": 1.33, "relaxation_energy_eV": 0.27, "mean_phonon_energy_meV": 40, "huang_rhys_factor": 6.8, "classical_barrier_to_nonradiative_capture_eV": 1.04, "emission_peak_if_radiative_eV": 1.06, "emission_width_at_300_K_eV": 0.3}}, "bader_charges": {"method": "Bader's partition of r²SCAN's density in our DFT code, on VASP's structures and spins, in units of e. They are usually much smaller than formal charges.", "by_the_cell's_charge": {"+2": {"guest": 0.88, "atom_that_it_replaces": 2.2, "nearest_neighbours": [{"element": "P", "count": 4, "mean_charge": -1.3, "in_the_perfect_crystal": -1.89}]}, "+1": {"guest": 0.82, "atom_that_it_replaces": 2.2, "nearest_neighbours": [{"element": "P", "count": 4, "mean_charge": -1.42, "in_the_perfect_crystal": -1.89}]}, "0": {"guest": 0.78, "atom_that_it_replaces": 2.2, "nearest_neighbours": [{"element": "P", "count": 4, "mean_charge": -1.55, "in_the_perfect_crystal": -1.89}]}, "−1": {"guest": 0.5, "atom_that_it_replaces": 2.2, "nearest_neighbours": [{"element": "P", "count": 4, "mean_charge": -1.6, "in_the_perfect_crystal": -1.89}]}}}, "second_code": {"method": "Our DFT code repeated the stable states in r²SCAN as single points on VASP's structures and spins, with its own PAW files and its own energies of the elements. It then searched each for a lower electronic state, with the spin free and the atoms held. The structures, the band edges, any change in a larger supercell and any hydrogen-like estimate are taken from the first calculation, so those aren't checked.", "levels_above_valence_band": {"(+2/+1)": {"VASP_eV": 1.07, "dft_eV": 1.1, "difference_as_percent_of_the_gap": 1.1}, "(+1/0)": {"VASP_eV": 1.55, "dft_eV": 1.56, "difference_as_percent_of_the_gap": 0.2}, "(0/−1)": {"VASP_eV": 2.37, "dft_eV": 2.36, "difference_as_percent_of_the_gap": -0.2}}, "formation_energy_from_the_elements_in_mid_gap": {"VASP_eV": 3.07, "dft_eV": 3.08, "difference_as_percent": 0.5}, "search_by_charge": {"+2": "It found no state more than 0.05 eV lower.", "+1": "It found no state more than 0.05 eV lower.", "0": "It found no state more than 0.05 eV lower.", "−1": "It found no state more than 0.05 eV lower."}}, "g0w0": {"method": "Our DFT code ran G₀W₀ from r²SCAN, without spin–orbit coupling, on the host's own cell, with a k-mesh of 3×3×3, and on the defect's closed shells, with the supercell's 48 sites and one k-point. A closed shell's quasiparticle gives the level with the atoms held, and our own code corrects that for the cell's size, taking its charge as a point. VASP's energy of the relaxation that follows is added where an electron leaves, and subtracted where one arrives. A level that takes several electrons at once is the mean of its steps. These levels weren't converged in the cell's size or checked against measurements, and a d or f level can depend strongly on the functional from which G₀W₀ starts.", "host's_gap_eV": 2.68, "levels": {"(+2/+1)": {"r²SCAN's_level_as_percent_of_HSE06's_gap": 45, "G₀W₀'s_level_above_its_valence_band_eV": 1.21, "as_percent_of_its_gap": 45, "steps": [{"from_charge": 2, "to_charge": 1, "G₀W₀'s_level_with_the_atoms_held_eV": 1.49, "r²SCAN's_relaxation_energy_eV": 0.27, "change_in_a_larger_supercell_eV": -0.01}]}, "(+1/0)": {"r²SCAN's_level_as_percent_of_HSE06's_gap": 65, "G₀W₀'s_level_above_its_valence_band_eV": 1.64, "as_percent_of_its_gap": 61, "steps": [{"from_charge": 0, "to_charge": 1, "G₀W₀'s_level_with_the_atoms_held_eV": 1.43, "r²SCAN's_relaxation_energy_eV": 0.2}]}, "(0/−1)": {"r²SCAN's_level_as_percent_of_HSE06's_gap": 98, "G₀W₀'s_level_above_its_valence_band_eV": 2.55, "as_percent_of_its_gap": 95, "steps": [{"from_charge": 0, "to_charge": -1, "G₀W₀'s_level_with_the_atoms_held_eV": 2.79, "r²SCAN's_relaxation_energy_eV": 0.24, "change_in_a_larger_supercell_eV": -0.01}]}}}}, "HSE06": {"method": {"name": "HSE06 supercell at one k-point, with the atoms relaxed from where r²SCAN left them after a search in PBEsol, and corrected for its size, with r²SCAN's changes of energy in a larger supercell of 96 atoms", "program": "Our DFT code, after the semilocal runs in VASP 6.6.1, with our own scripts for the search, the relaxations and the size correction", "known_error": "As it's run here, against 18 measured levels of s and p elements on a site (13 in Si or Ge), this method was 0.08 eV off on average, or 9% of the gap (36% at worst), and mostly too high, where guessing mid-gap is 32% off. That passed our mark. The tests of the method as it's run here weren't blind: the calculation, and our rules for which values count, were refined after results on those cases had been seen, though nothing was fitted to them."}, "values": {"host_band_gap_eV": 2.4, "stable_charges": [2, 1, 0, -1], "transition_levels": [{"charges": "+2/+1", "above_valence_band_eV": 1.16, "below_conduction_band_eV": 1.24}, {"charges": "+1/0", "above_valence_band_eV": 1.55, "below_conduction_band_eV": 0.85}, {"charges": "0/-1", "above_valence_band_eV": 2.33, "below_conduction_band_eV": 0.07}]}}, "DD-RSH-CAM": {"method": {"name": "DD-RSH-CAM supercell at one k-point, with the atoms relaxed from where r²SCAN left them after a search in PBEsol, and corrected for its size, with r²SCAN's changes of energy in a larger supercell of 96 atoms", "program": "Our DFT code, after the semilocal runs in VASP 6.6.1, with our own scripts for the search, the relaxations and the size correction", "known_error": "As it's run here, against 16 measured levels of s and p elements on a site (13 in Si or Ge), this method was 0.10 eV off on average, or 10% of the gap (42% at worst), and mostly too high, where guessing mid-gap is 31% off. That passed our mark. It gave no value for 2 more. The tests of the method as it's run here weren't blind: the calculation, and our rules for which values count, were refined after results on those cases had been seen, though nothing was fitted to them."}, "values": {"host_band_gap_eV": 2.55, "stable_charges": [2, 1, 0, -1], "transition_levels": [{"charges": "+2/+1", "above_valence_band_eV": 1.28, "below_conduction_band_eV": 1.27}, {"charges": "+1/0", "above_valence_band_eV": 1.66, "below_conduction_band_eV": 0.89}, {"charges": "0/-1", "above_valence_band_eV": 2.4, "below_conduction_band_eV": 0.15}], "capture_of_a_carrier": {"charge_before": 1, "captures": "hole", "zero_phonon_line_eV": 1.28, "relaxation_energy_eV": 0.3, "mean_phonon_energy_meV": 38, "huang_rhys_factor": 7.8, "classical_barrier_to_nonradiative_capture_eV": 0.81, "emission_peak_if_radiative_eV": 0.98, "emission_width_at_300_K_eV": 0.32}}}}, "formation_energy_from_the_elements_in_mid_gap": {"about": "The guest comes from its element at 0 K, and any atom that it replaces returns to its own, so no compound limits their chemical potentials. The Fermi level is in the middle of HSE06's gap, and each method has its own lowest charge there. The elements have r²SCAN's structures and magnetic orders in each method, but for weak moments and moves worth under 0.05 eV, and any change that r²SCAN found in a larger supercell is added in each. Unless it's noted otherwise, the r²SCAN and rev-vdW-DF2 values are VASP's, shifted by our DFT code's difference from it on single points in r²SCAN. The HSE06 value comes from the same code and supercells as its levels, with no dispersion forces. The rev-vdW-DF2 value comes from single points in VASP on r²SCAN's structures and spins, at each charge within 0.5 eV of the lowest in r²SCAN. HSE06's and rev-vdW-DF2's formation energies haven't been checked against measurements.", "r²SCAN": {"program": "VASP, shifted towards our DFT code", "charge": 1, "energy_eV": 3.08}, "HSE06": {"program": "our DFT code", "charge": 1, "energy_eV": 3.14, "by_charge_with_fermi_level_at_valence_band_top_eV": {"+2": 0.78, "+1": 1.94, "0": 3.49, "−1": 5.82}}, "rev-vdW-DF2": {"program": "VASP, shifted towards our DFT code", "charge": 1, "energy_eV": 2.99}, "agreement": {"on_the_sign": "they agree", "spread_eV": 0.15, "spread_as_percent_of_the_mean_size": 5}}, "explaining_quantities": {"about": "These are for the first supercell, and the charges that came out stable, except those whose energy is only an estimate. Each functional relaxes from the last one's structure, and stops once it's predicted to gain under 8 meV more (16 in r²SCAN, after its first step), so distances may be a few hundredths of an Å off its own minimum, or still the last one's. One k-point can split bonds that should be equal, by as much as 6% for a soft centre in a narrow gap, and so a splitting of that size doesn't show a real distortion. A guest's move off its site may be false too. Orbitals are Kohn–Sham ones at the supercell's one k-point, which misses the band edges, and count from that functional's own valence-band top with no correction for the cell's charge, so they aren't transition levels. The nearest atoms needn't all be bonded.", "host_band_edges_on_r²SCAN's_structure_with_the_mean_potentials_aligned": {"r²SCAN": {"valence_band_top_eV": 0.0, "conduction_band_bottom_eV": 2.06}, "HSE06": {"valence_band_top_eV": -0.28, "conduction_band_bottom_eV": 2.12}}, "host_static_permittivity_in_r²SCAN_principal_values": [10.2, 10.2, 10.2], "r²SCAN": {"moments_and_shares": "within VASP's atomic spheres", "nearest_atoms_of_the_replaced_atom_Å": {"P": [2.38, 2.38, 2.38, 2.38]}, "by_charge": {"+2": {"no_atom_moved_in_this_functional": true, "nearest_atoms_Å": {"P": [2.51, 2.51, 2.52, 2.52]}, "guest_off_its_site_Å": 0.0, "largest_move_of_a_host_atom_Å": 0.14, "the_cell's_moment_μB": 0, "highest_filled_orbital": {"eV": -0.57, "percent_on_the_guest": 0}, "lowest_empty_orbital": {"eV": 1.38, "percent_on_the_guest": 28}}, "+1": {"no_atom_moved_in_this_functional": true, "nearest_atoms_Å": {"P": [2.59, 2.6, 2.6, 2.6]}, "guest_off_its_site_Å": 0.0, "largest_move_of_a_host_atom_Å": 0.22, "the_cell's_moment_μB": 1, "moment_on_the_guest_μB": 0.1, "highest_filled_orbital": {"eV": 1.1, "percent_on_the_guest": 26}, "lowest_empty_orbital": {"eV": 1.56, "percent_on_the_guest": 26}}, "0": {"no_atom_moved_in_this_functional": true, "nearest_atoms_Å": {"P": [2.64, 2.64, 2.67, 2.7]}, "guest_off_its_site_Å": 0.15, "largest_move_of_a_host_atom_Å": 0.39, "the_cell's_moment_μB": 0, "highest_filled_orbital": {"eV": 1.3, "percent_on_the_guest": 24}, "lowest_empty_orbital": {"eV": 2.17, "percent_on_the_guest": 26}}, "-1": {"nearest_atoms_Å": {"P": [2.58, 2.62, 2.7, 3.05]}, "guest_off_its_site_Å": 0.74, "largest_move_of_a_host_atom_Å": 0.44, "the_cell's_moment_μB": 1, "moment_on_the_guest_μB": 0.2, "highest_filled_orbital": {"eV": 1.54, "percent_on_the_guest": 39}, "lowest_empty_orbital": {"eV": 2.03, "percent_on_the_guest": 37}}}}, "HSE06": {"moments_and_shares": "Hirshfeld's and Voronoi's, in our DFT code", "nearest_atoms_of_the_replaced_atom_Å": {"P": [2.38, 2.38, 2.38, 2.39]}, "by_charge": {"+2": {"nearest_atoms_Å": {"P": [2.49, 2.49, 2.49, 2.5]}, "guest_off_its_site_Å": 0.01, "largest_move_of_a_host_atom_Å": 0.11, "the_cell's_moment_μB": 0, "highest_filled_orbital": {"eV": -0.61, "percent_on_the_guest": 0}, "lowest_empty_orbital": {"eV": 1.95, "percent_on_the_guest": 15}}, "+1": {"no_atom_moved_in_this_functional": true, "nearest_atoms_Å": {"P": [2.6, 2.6, 2.6, 2.6]}, "guest_off_its_site_Å": 0.0, "largest_move_of_a_host_atom_Å": 0.22, "the_cell's_moment_μB": 1, "moment_on_the_guest_μB": 0.11, "highest_filled_orbital": {"eV": 1.24, "percent_on_the_guest": 14}, "lowest_empty_orbital": {"eV": 1.98, "percent_on_the_guest": 14}}, "0": {"nearest_atoms_Å": {"P": [2.62, 2.63, 2.68, 2.72]}, "guest_off_its_site_Å": 0.13, "largest_move_of_a_host_atom_Å": 0.4, "the_cell's_moment_μB": 0, "highest_filled_orbital": {"eV": 1.37, "percent_on_the_guest": 14}, "lowest_empty_orbital": {"eV": 2.55, "percent_on_the_guest": 13}}, "-1": {"nearest_atoms_Å": {"P": [2.57, 2.62, 2.69, 3.01]}, "guest_off_its_site_Å": 0.75, "largest_move_of_a_host_atom_Å": 0.43, "the_cell's_moment_μB": 1, "moment_on_the_guest_μB": 0.33, "highest_filled_orbital": {"eV": 1.66, "percent_on_the_guest": 26}, "lowest_empty_orbital": {"eV": 2.39, "percent_on_the_guest": 22}}}}, "DD-RSH-CAM": {"moments_and_shares": "Hirshfeld's and Voronoi's, in our DFT code", "nearest_atoms_of_the_replaced_atom_Å": {"P": [2.38, 2.38, 2.38, 2.38]}, "by_charge": {"+2": {"nearest_atoms_Å": {"P": [2.49, 2.49, 2.5, 2.5]}, "guest_off_its_site_Å": 0.01, "largest_move_of_a_host_atom_Å": 0.12, "the_cell's_moment_μB": 0, "highest_filled_orbital": {"eV": -0.61, "percent_on_the_guest": 0}, "lowest_empty_orbital": {"eV": 2.15, "percent_on_the_guest": 14}}, "+1": {"no_atom_moved_in_this_functional": true, "nearest_atoms_Å": {"P": [2.59, 2.6, 2.6, 2.6]}, "guest_off_its_site_Å": 0.0, "largest_move_of_a_host_atom_Å": 0.22, "the_cell's_moment_μB": 1, "moment_on_the_guest_μB": 0.11, "highest_filled_orbital": {"eV": 1.26, "percent_on_the_guest": 14}, "lowest_empty_orbital": {"eV": 2.19, "percent_on_the_guest": 14}}, "0": {"nearest_atoms_Å": {"P": [2.62, 2.63, 2.68, 2.72]}, "guest_off_its_site_Å": 0.14, "largest_move_of_a_host_atom_Å": 0.41, "the_cell's_moment_μB": 0, "highest_filled_orbital": {"eV": 1.38, "percent_on_the_guest": 14}, "lowest_empty_orbital": {"eV": 2.71, "percent_on_the_guest": 13}}, "-1": {"nearest_atoms_Å": {"P": [2.57, 2.61, 2.69, 3.01]}, "guest_off_its_site_Å": 0.75, "largest_move_of_a_host_atom_Å": 0.43, "the_cell's_moment_μB": 1, "moment_on_the_guest_μB": 0.31, "highest_filled_orbital": {"eV": 1.66, "percent_on_the_guest": 25}, "lowest_empty_orbital": {"eV": 2.56, "percent_on_the_guest": 21}}}}}, "structure": {"host": {"relaxed_in": "r²SCAN", "relaxed_by": "our DFT code", "cell": {"a": 5.579}, "sites": [["In", "1a", 0, 0, 0], ["Al", "3c", 0, 0.5, 0.5], ["P", "4e", 0.261, 0.261, 0.261]], "starting_structure": "an ordered model of a disordered alloy, made by putting other elements into a structure from the Materials Project or the Crystallography Open Database and relaxing it with the learned potential PET-OMat"}, "defect_in_r²SCAN": {"supercell_vectors_Å": [[-5.579, -5.579, 5.579], [-5.579, 5.579, 5.579], [-5.579, 0.0, -11.159]], "the_16_nearest_atoms_from_the_guest_by_charge_Å": {"+2": [["P", 1.52, 1.42, 1.42], ["P", -1.52, 1.42, -1.42], ["P", -1.52, -1.41, 1.42], ["P", 1.52, -1.41, -1.42], ["Al", 2.82, -2.82, 0.06], ["Al", -2.82, -2.82, -0.06], ["Al", 2.82, 0.06, -2.83], ["Al", -2.82, 0.06, 2.83], ["Al", -2.83, -0.05, -2.84], ["Al", 2.83, -0.05, 2.84], ["Al", -2.84, 2.84, 0.04], ["Al", 2.84, 2.84, -0.04], ["In", -0.07, -2.83, -2.85], ["In", 0.06, -2.83, 2.85], ["In", -0.04, 2.85, 2.85], ["In", 0.04, 2.85, -2.85]], "+1": [["P", -1.58, -1.46, 1.45], ["P", 1.58, -1.47, -1.45], ["P", 1.59, 1.45, 1.46], ["P", -1.59, 1.45, -1.45], ["Al", 2.84, 0.02, -2.82], ["Al", -2.84, 0.02, 2.83], ["In", -0.04, -2.83, -2.83], ["In", 0.02, 2.84, -2.83], ["In", 0.04, -2.83, 2.84], ["In", -0.02, 2.84, 2.84], ["Al", -2.84, -2.83, -0.03], ["Al", 2.84, -2.83, 0.04], ["Al", -2.85, -0.02, -2.83], ["Al", 2.85, 2.84, -0.01], ["Al", -2.85, 2.84, 0.02], ["Al", 2.85, -0.02, 2.84]], "0": [["P", -1.56, -1.45, 1.56], ["P", 1.57, 1.4, 1.6], ["P", 1.68, -1.58, -1.34], ["P", -1.78, 1.53, -1.35], ["In", -0.07, 2.8, -2.67], ["In", -0.03, -2.85, -2.66], ["Al", 2.84, -0.03, -2.67], ["Al", -2.91, -0.01, -2.69], ["Al", 2.81, 2.8, 0.14], ["Al", -2.86, -2.85, 0.15], ["In", -0.05, 2.79, 2.95], ["Al", -2.85, -0.02, 2.93], ["In", 0.02, -2.83, 2.95], ["Al", 2.88, -2.9, 0.16], ["Al", -2.93, 2.86, 0.16], ["Al", 2.83, -0.04, 2.97]], "-1": [["P", 1.2, -1.11, -1.99], ["P", 1.29, 2.03, 1.03], ["P", -2.21, -1.16, 1.03], ["P", -1.89, 1.68, -1.71], ["Al", 2.39, 0.41, 2.34], ["In", -0.46, -2.4, 2.33], ["Al", 2.41, -2.44, -0.48], ["P", 3.69, -0.95, 0.88], ["P", 1.03, -0.94, 3.77], ["In", -0.44, 3.24, 2.35], ["P", 1.02, -3.85, 0.87], ["Al", -3.31, 0.4, 2.35], ["Al", 2.4, 0.41, -3.29], ["In", -0.5, -2.43, -3.28], ["Al", 2.45, 3.32, -0.49], ["Al", -3.37, -2.47, -0.46]]}}}, "notes": {"on all the methods": ["Charges from +2 to −2 were calculated, in a supercell of 48 atoms whose images lie 9.7 Å apart. There, at one mean-value k-point, away from Γ, VASP relaxed 60 defect structures with PBEsol, and then, with r²SCAN, the best at each charge that the defect held. A relaxation stops, often at its first step in the second functional, once it is predicted to gain under 4 meV more in the first or 8 meV in the second (16 after its first step), and that gain is counted. One that runs out of steps may have up to 50 meV left. The size correction (after Kumagai and Oba) uses a static permittivity of 10.2. Of the structures in PBEsol, 36 began from random distortions, at charges of +2, +1, 0, −1 and −2. Where PBEsol left other forms near the best there, the lowest few were relaxed in r²SCAN too. Last, six in PBEsol began from the best structure of a nearby charge. That stage found no clearly lower state that is counted. Since the first supercell's size can decide between close structures, one more of them, at a charge of −1, was relaxed in r²SCAN in a larger one too. No clearly lower state came of that.", "Only the nearest neighbours are listed, so longer bonds may be left out.", "Every value leaves out spin–orbit coupling, which in r²SCAN narrows the host's gap by 0.04 eV (2%).", "The host was relaxed with its symmetry kept. On a coarser k-mesh that both codes took, VASP's gap with the supercell's PAW files differs from our DFT code's in HSE06 by +0.001 eV (+0.1%), and in DD-RSH-CAM by +0.004 eV (+0.1%).", "DD-RSH-CAM's share of exact exchange comes from the electronic permittivity in r²SCAN, and wasn't made self-consistent. Fitted to the screening in the random-phase approximation on r²SCAN's bands, its inverse range is 1.23 Å⁻¹.", "The search can still miss a lower structure. In 91 settled defects of a random sample, twelve further random starting structures at each charge that they held lowered the least energy at some Fermi level by over 0.1 eV in 11, in r²SCAN's first supercell. The median of those falls was 0.4 eV (17% of the gap), and the largest 1.9 eV. Counting unstable charges too, 27 of 424 states fell by over 0.1 eV. This record's values include no such further random structures.", "To scale any error here, 0.1 eV is 4.2% of this crystal's gap in HSE06. The tests and other runs of ours that the methods' notes cite mostly used earlier builds of the programs."], "on r²SCAN": ["Aligned by the mean electrostatic potential, HSE06's valence-band top lies 0.28 eV below r²SCAN's, and its conduction-band bottom 0.06 eV above r²SCAN's, whose gap is 2.06 eV with the supercell's settings. Unless it is said below, a deep level stays put while those edges move, so its depth changes by that edge's shift.", "With r²SCAN, VASP also relaxed the states that are stable or nearly so in a larger supercell, of 96 atoms whose images lie 13.7 Å apart, and corrected them likewise. That changed their energies by −0.04 eV at +2, −0.05 eV at +1, −0.05 eV at 0, −0.06 eV at −1 and +0.15 eV at −2. The results include those changes, while the structures and the relaxation that follows a capture are the first cell's. Any other charge takes the change of the nearest one that was repeated. Counting from the valence-band top, the first cell alone gave (+2/+1) at 1.08 eV; (+1/0) at 1.55 eV; (0/−1) at 2.37 eV.", "At a charge of +2, it has 4 P at 2.52 Å, where Al had 4 P at 2.38 Å. At a charge of +1, with one unpaired electron and 85% of the atoms' spin on four P and one Sb, it has 4 P at 2.60 Å, where Al had 4 P at 2.38 Å. At a charge of 0, it has 4 P at 2.64 to 2.70 Å, where Al had 4 P at 2.38 Å. At a charge of −1, with one unpaired electron and 49% of the atoms' spin on one Sb, it has 4 P at 2.58 to 3.05 Å, where Al had 4 P at 2.38 Å, and lies 0.7 Å off the site.", "These energies put the crystal 12 meV per atom above its competing phases of other formulas, which is within the functional's error, so it is taken as level with them, which narrows the chemical potentials' range or fixes them.", "At a charge of +2 the defect can capture an electron from the conduction-band bottom, which frees 1.33 eV. The atoms then move, by 1.4 amu^½ Å in mass-weighted distance, and give 0.27 eV to phonons, so the emission peaks at 1.06 eV. Of that relaxation, 0.05 eV is the correction for the cell's size, mostly for the ions' polarisation beyond it. The motion and its forces are only those within the cell. By the forces that set off that motion, the phonons' mean energy is 40 meV, and so the Huang–Rhys factor is 6.8. That makes the band 0.24 eV wide at half its height in the cold, and 0.30 eV at 300 K. The two states' parabolas cross 1.0 eV up, which is the classical barrier to capture without light. Any error in HSE06's gap passes into these energies. Stiff modes rule the phonons' mean energy, so the Huang–Rhys factor is a lower bound. In our tests of an earlier version of this method in GaN, emission peaks were 0.15 to 0.9 eV too low, or 4 to 26% of its gap.", "With the Fermi level less than 0.34 eV above the valence-band top its energy is below zero, so it would form until it had pushed the Fermi level back.", "At a charge of −2, where it isn't stable, the last carriers may be the band's own, which only so small a cell holds near the defect. The level (0/−1) lies inside r²SCAN's own conduction band, and would leave the gap if it moved with that edge to HSE06's. The level (0/−1) lies so near the conduction-band bottom that the charge −1 may not be stable. HSE06 often makes so wide a gap too narrow, by a few tenths of an eV or, in the widest, by over 2 eV, so levels may lie further from one edge or both than is given, and one just inside the true gap may be missed. The edges' error also passes into the formation energies of charged states, and of those with a shallow or localised carrier.", "The chemical potentials rest on energies at 0 K in r²SCAN, by our DFT code, of the elements, the host and any competing phases, each relaxed within its symmetry and searched for lower magnetic states in small cells. Those phases were picked from lists of known and predicted crystals by earlier calculations and learned potentials' estimates, so one may have been missed. Unmeasured cells that seem to be only the host with a little of the guest weren't counted."], "on HSE06": ["Our DFT code then relaxed the perfect cell and five of the defect's structures in HSE06, on the same lattice. The perfect cell's atoms moved by up to 0.01 Å, which gained 0.00 eV, and the defect's structures were given the same moves beforehand. The valence-band top and the gap of 2.40 eV are HSE06's by our DFT code for the crystal's own cell, whose atoms were relaxed likewise, but on a k-mesh and with its symmetry kept. That hardly changed the gap.", "At each structure's end our DFT code searched for a lower electronic state, with the net spin free. The atoms were held in that search, so it can miss a state that is lower only once they have moved. For the states that count it found none more than 0.03 eV lower.", "With r²SCAN, VASP also relaxed the states that are stable or nearly so in a larger supercell, of 96 atoms whose images lie 13.7 Å apart, and corrected them likewise. That changed their energies by −0.04 eV at +2, −0.05 eV at +1, −0.05 eV at 0, −0.06 eV at −1 and +0.15 eV at −2. HSE06 wasn't run in that cell, and its energies at those charges are given the same changes. Any other charge takes the change of the nearest one that was repeated.", "Counting from the valence-band top, the study from r²SCAN's energies, in the same gap, has (+2/+1) at 1.07 eV; (+1/0) at 1.55 eV; (0/−1) at 2.37 eV.", "At a charge of +2, it has 4 P at 2.49 Å, where Al had 4 P at 2.38 Å. At a charge of +1, with one unpaired electron and 71% of the atoms' spin on four P and one Sb, it has 4 P at 2.60 Å, where Al had 4 P at 2.38 Å. At a charge of 0, it has 4 P at 2.62 to 2.72 Å, where Al had 4 P at 2.38 Å. At a charge of −1, with one unpaired electron and 33% of the atoms' spin on one Sb, it has 4 P at 2.57 to 3.01 Å, where Al had 4 P at 2.38 Å, and lies 0.7 Å off the site.", "The defect's own relaxation in HSE06 gained 0.01 eV at +2, 0.00 eV at +1, 0.01 eV at 0, 0.01 eV at −1 and 0.01 eV at −2.", "The atoms then move, by 1.5 amu^½ Å in mass-weighted distance, and give 0.30 eV to phonons, so the emission peaks at 0.94 eV. Of that relaxation, 0.05 eV is the correction for the cell's size, mostly for the ions' polarisation beyond it. The motion and its forces are only those within the cell. By the forces that set off that motion, the phonons' mean energy is 41 meV, and so the Huang–Rhys factor is 7.4. That makes the band 0.26 eV wide at half its height in the cold, and 0.32 eV at 300 K. The two states' parabolas cross 0.73 eV up, which is the classical barrier to capture without light. Any error in HSE06's gap passes into these energies. Stiff modes rule the phonons' mean energy, so the Huang–Rhys factor is a lower bound. This hybrid's light, as it's calculated here, wasn't checked against measurement.", "The level (0/−1) lies so near the conduction-band bottom that the charge −1 may not be stable. HSE06 often makes so wide a gap too narrow, by a few tenths of an eV or, in the widest, by over 2 eV, so levels may lie further from one edge or both than is given, and one just inside the true gap may be missed."], "on DD-RSH-CAM": ["Our DFT code then relaxed the perfect cell and five of the defect's structures in DD-RSH-CAM, on the same lattice. The perfect cell's atoms hardly moved. The valence-band top and the gap of 2.55 eV are DD-RSH-CAM's by our DFT code for the crystal's own cell, whose atoms were relaxed likewise, but on a k-mesh and with its symmetry kept. That hardly changed the gap. DD-RSH-CAM's share of exact exchange falls from 100% at short range to 13% at long range, which is the inverse of the crystal's electronic permittivity, and is half way between at 0.4 Å.", "At each structure's end our DFT code searched for a lower electronic state, with the net spin free. The atoms were held in that search, so it can miss a state that is lower only once they have moved. For the states that count it found none more than 0.03 eV lower.", "With r²SCAN, VASP also relaxed the states that are stable or nearly so in a larger supercell, of 96 atoms whose images lie 13.7 Å apart, and corrected them likewise. That changed their energies by −0.04 eV at +2, −0.05 eV at +1, −0.05 eV at 0, −0.06 eV at −1 and +0.15 eV at −2. DD-RSH-CAM wasn't run in that cell, and its energies at those charges are given the same changes. Any other charge takes the change of the nearest one that was repeated.", "As the Fermi level rises through the gap, the defect's charge goes from +2 to +1, then 0, then −1. (+2/+1) lies 1.28 eV above the valence-band top and 1.27 eV below the conduction-band bottom. (+1/0) lies 1.66 eV above the valence-band top and 0.89 eV below the conduction-band bottom. (0/−1) lies 2.40 eV above the valence-band top and 0.15 eV below the conduction-band bottom.", "Counting from the valence-band top, the study from r²SCAN's energies, in HSE06's gap of 2.4 eV, has (+2/+1) at 1.07 eV; (+1/0) at 1.55 eV; (0/−1) at 2.37 eV. That puts (+2/+1) 1.33 eV, (+1/0) 0.85 eV and (0/−1) 0.04 eV below HSE06's conduction-band bottom.", "At a charge of +2, it has 4 P at 2.49 Å, where Al had 4 P at 2.38 Å. At a charge of +1, with one unpaired electron and 70% of the atoms' spin on four P and one Sb, it has 4 P at 2.60 Å, where Al had 4 P at 2.38 Å. At a charge of 0, it has 4 P at 2.62 to 2.72 Å, where Al had 4 P at 2.38 Å. At a charge of −1, with one unpaired electron and 31% of the atoms' spin on one Sb, it has 4 P at 2.57 to 3.01 Å, where Al had 4 P at 2.38 Å, and lies 0.8 Å off the site.", "The defect's own relaxation in DD-RSH-CAM gained 0.01 eV at +2, 0.00 eV at +1, 0.01 eV at 0, 0.01 eV at −1 and 0.01 eV at −2.", "At a charge of +1 the defect can capture a hole from the valence-band top, which frees 1.28 eV. The atoms then move, by 1.5 amu^½ Å in mass-weighted distance, and give 0.30 eV to phonons, so the emission peaks at 0.98 eV. Of that relaxation, 0.06 eV is the correction for the cell's size, mostly for the ions' polarisation beyond it. The motion and its forces are only those within the cell. By the forces that set off that motion, the phonons' mean energy is 38 meV, and so the Huang–Rhys factor is 7.8. That makes the band 0.25 eV wide at half its height in the cold, and 0.32 eV at 300 K. The two states' parabolas cross 0.81 eV up, which is the classical barrier to capture without light. Any error in DD-RSH-CAM's gap passes into these energies. Stiff modes rule the phonons' mean energy, so the Huang–Rhys factor is a lower bound. This hybrid's light, as it's calculated here, wasn't checked against measurement."]}, "run_times": ["HSE06 single point, with a search for lower states, in our DFT code, 2 runs (48 atoms): 54 to 183 s each on 8 vCPUs (AMD EPYC, Intel Xeon).", "HSE06 relaxation, with a search for lower states, in our DFT code, 6 runs (48 atoms): 34 to 184 s each on 8 vCPUs (AMD EPYC, Intel Xeon).", "HSE06 band edges of the host in our DFT code, 2 runs (8 atoms): 5 to 9 s each on 16 vCPUs (AMD EPYC).", "HSE06 relaxation of the host's own cell in our DFT code (8 atoms): 13 s on 8 vCPUs (AMD EPYC).", "DD-RSH-CAM single point, with a search for lower states, in our DFT code, 2 runs (48 atoms): 67 to 83 s each on 8 vCPUs (AMD EPYC, Intel Xeon).", "DD-RSH-CAM relaxation, with a search for lower states, in our DFT code, 6 runs (48 atoms): 33 to 245 s each on 8 vCPUs (AMD EPYC).", "DD-RSH-CAM band edges of the host in our DFT code, 2 runs (8 atoms): 6 to 10 s each on 16 vCPUs (AMD EPYC).", "DD-RSH-CAM relaxation of the host's own cell in our DFT code (8 atoms): 36 s on 8 vCPUs (Intel Xeon).", "HSE06 single point of a reference in our DFT code, 2 runs (1 to 2 atoms): 11 to 18 s each on 8 vCPUs (AMD EPYC).", "r²SCAN single point, with a search for lower states, in our DFT code, 5 runs (48 atoms): 22 to 115 s each on 8 vCPUs (AMD EPYC, Intel Xeon).", "r²SCAN single point of a reference in our DFT code, 2 runs (1 to 2 atoms): 6 to 7 s each on 8 vCPUs (Intel Xeon).", "G₀W₀ of the host in our DFT code (8 atoms): 8 s on 16 vCPUs (Intel Xeon).", "G₀W₀ of a doped supercell in our DFT code, 2 runs (48 atoms): 23 to 36 s each on 16 vCPUs (AMD EPYC, Intel Xeon)."]}